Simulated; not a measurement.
{"formula": "Rb4MnBr7", "space_group": "C2/m", "property": "band gap", "method": {"name": "HSE06, without phonons or spin–orbit coupling", "program": "dft", "known_error": "We have no test on such magnets, and in our tests on 44 magnetic insulators of 3d metals HSE06 missed the measured gap by 0.7 eV on average."}, "notes": ["Whether the gap is direct is judged in the zone of the magnetic cell, which is twice as large as the crystal's primitive cell and folds its bands.", "The remaining notes are on the crystal's structure and ground state.", "r²SCAN+U+rVV10 can choose the wrong magnetic order, or give one to a crystal that really has none."], "values": {"band_gap_eV": 1.31, "gap_type": "indirect, but nearly direct", "least_direct_gap_eV": 1.34, "sizes_of_the_largest_moments_within_atomic_spheres_μB": {"Mn": 3.98}}, "structure": {"cell": {"a": 16.625, "b": 5.481, "c": 11.136, "beta": 121.71}, "sites": [["Rb", "4i", 0.2783, 0, 0.6888], ["Rb", "4i", 0.4259, 0, 0.2313], ["Mn", "2a", 0, 0, 0], ["Br", "2b", 0, 0.5, 0], ["Br", "4i", 0.0697, 0, 0.2579], ["Br", "4i", 0.1636, 0, 0.0322], ["Br", "4i", 0.3585, 0, 0.4626]], "relaxed_in": "r²SCAN+U+rVV10 (U = 1.7 eV on Mn)", "starting_structure": "a calculated one from the Alexandria database"}, "ground_state": {"method": "r²SCAN+U+rVV10", "program": "dft", "energy_above_hull_meV_per_atom": 51, "band_gap_eV": 0.6, "magnetic_order": "antiferromagnetic"}, "run_times": {"this_property": ["HSE06 single point with band energies (24 atoms, 8 k-points, bands at 6 k-points, spin-polarised): 83 s on 32 vCPUs (Intel Xeon)."]}}